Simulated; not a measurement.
{"formula": "Tl2CdCoF6", "space_group": "R-3m", "property": "magnetic ground state among collinear orders", "method": {"name": "r²SCAN+U (U = 2.3 eV on Co)", "program": "dft", "known_error": "On oxides and halides with a U in our tests, it told rightly whether a magnet has a net moment or is an antiferromagnet in 158 of 184, missed measured ordered moments by 0.3 μB on average, and gave an order to 10 of 11 that really have none. Its competing phases and elements may have used any of our builds. Put on one zero, their energies agreed within 0.13 meV per atom in nine of ten, but about one magnetic run in fifty ended in another state."}, "notes": ["The moments are spins alone, and a site's is that within a sphere whose radius is about 0.4 of its atom's shortest bond.", "The values with spin–orbit coupling rest on a further run, with no atom moved and the spins started along c. All the others leave it out.", "In our tests on five chlorides and bromides, the gap in r²SCAN with a U was up to 1.5 eV too narrow. We have tested no fluoride, whose gap may be several eV too narrow.", "With spin–orbit coupling a gap in r²SCAN+U is usually too narrow, so it needn't be nearer the real one than the gap without.", "With a U, an order of the d orbitals can distort a crystal far more than it really does."], "caution": "Some of these results are doubtful; see the notes after them.", "values": {"magnetic_order": "antiferromagnetic", "kind_of_order_is_decided_in_this_method": true, "net_moment_μB_per_formula_unit": 0.0, "site_moments_μB": {"Co": [2.64, -2.64]}, "with_spin_orbit": {"sizes_of_spin_moments_μB": {"Co": 2.64}}, "without_it_on_the_same_k_points": {"sizes_of_spin_moments_μB": {"Co": 2.64}}, "list_of_orders": [{"order": "the ground state's order (spins opposed in 2/3 of the Co–Co pairs at 6.03 Å)", "energy_meV_per_magnetic_atom": -3.1}, {"order": "spins opposed in half of the Co–Co pairs at 6.03 Å", "energy_meV_per_magnetic_atom": -2.2}, {"order": "parallel spins", "energy_meV_per_magnetic_atom": 0}, {"order": "no moments", "energy_meV_per_magnetic_atom": 2660}]}, "structure": {"cell": {"a": 6.027, "c": 14.813}, "sites": [["Tl", "6c", 0, 0, 0.2478], ["Cd", "3a", 0, 0, 0], ["Co", "3b", 0, 0, 0.5], ["F", "18h", 0.1612, 0.8388, 0.5784]], "relaxed_in": "r²SCAN+U (U = 2.3 eV on Co)", "starting_structure": "a calculated one from the Alexandria database"}, "ground_state": {"method": "r²SCAN+U", "program": "dft", "energy_above_hull_meV_per_atom": 0}, "notes_on_the_results": {"notes": ["By their coarse meshes of k-points, the list's energies can be several meV off.", "The crystal's structure is within 0.1 Å of space group Fm-3m.", "The crystal's relaxation began in space group Fm-3m with 10 atoms in the primitive cell, and didn't keep that symmetry.", "Spins are opposed in 2/3 of the Co–Co pairs at 6.03 Å and in none at 8.53 Å. The spins form alternating (012) layers, 4.3 Å apart. In the usual cubic axes of the undistorted crystal, they are (100) layers. With its spins parallel, the net moment is 3.00 μB per formula unit, which counts the spin outside the spheres too.", "This is the lowest state found from five collinear starts. The list's distances and energies, per Co, are from rougher runs with fewer k-points, on the structure relaxed from parallel spins. With the full k-points, and relaxed only where that promised a gain, this state lies 3.1 meV per Co below parallel spins. Relaxing this order promised next to no gain, so its structure is the one to which the parallel start relaxed. In rougher runs, whose k-points may differ, another magnetic order lies only 1.0 meV per Co above the one that is given, and has a gap in r²SCAN+U that is about 0.3 eV wider. In the list, the state at +2660 is a metal.", "The electrons with a U may settle in several states, and this is the lowest that a search found in this cell. The orbitals with a U have less symmetry than the starting structure, and the atoms were free to follow. A run that starts from free atoms' orbitals, with high parallel spins, ends instead in a metal. That lies 128 meV per atom above the lowest state that a search of the orbitals finds, with both on a starting guess that a learned potential had relaxed and DFT hadn't."]}}